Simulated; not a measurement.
{"series": "Selective deposition: HfCp(OMe)₃ [(cyclopentadienyl)trimethoxohafnium], with no inhibitor, on two surfaces. The first is each member in turn, and the second is amorphous SiO₂ with 4.1 OH per nm²", "what_changes": "the first surface", "about": "These values are gathered from the members' own records, and the series may have further members that aren't given here. A pair of members is compared in the methods that have both. The methods disagree on it if two put it in opposite orders, each by more than any stated margin, and it's otherwise too close to tell if one is within that margin. Signs are counted likewise. A percentage is null where the mean size is within the margin. Agreement between methods doesn't show that they're right.", "quantities": [{"quantity": "log₁₀ of the precursor's uptake on the first surface over that on the second, at 250 °C", "methods_and_checks": ["Plane-wave PAW DFT, on periodic slabs. Learned potentials quenched any glass and proposed the poses and paths, and r²SCAN+rVV10 refined the lowest, so it gives the structures, bond lengths and charges. The other functionals' energies are single points on those structures, with hybrids only where the slab has a gap. A lower pose or path may exist, and only a few sorts of first reaction were searched. Rates are by transition-state theory, with the precursor at 10 Pa, and some vibrations only estimated. They can't exceed the collisions, so methods that reach that limit agree whatever their barriers. The precursor's uptake is how often an empty site gains it for at least a second. Where the bound molecule stays that long, every collision is assumed to count, less any that a calculated saddle before that state turns back. Otherwise it's the collisions times the chance of its likeliest reaction that leaves its central atom there. It has a range where a product can fall back or carry that atom off, or where the whole molecule, if it ignored its neighbours, would fill most sites but leaves within a second, as the further step that uses that state up takes a second or no time. Where r²SCAN+rVV10 has a by-product leave within that second, its calculated exit is the further step, and gives no range. A method that gives a member such a range has no value for it, so the tallies leave it out, and can overstate the agreement. An H that splits off on a metal is assumed not to return. rev-vdW-DF2 and optB88-vdW are close kin, so their agreement shows little. A star marks what is bound to the surface, and ·H a molecule or ligand that has taken up a hydrogen. This method's transition states missed our check against measurements: r²SCAN+rVV10 put 18 of 19, mostly of small molecules on silicon and metals, lower against the gas than experiments do, and was off by 0.38 eV on average (76% of their mean size, or 3.7 decades in a rate at 250 °C), and rev-vdW-DF2 by 0.30 eV (59%). A second check judged r²SCAN+rVV10's mean errors by pass marks that we fixed beforehand. Its measurements are mostly of small molecules, and its desorptions mostly of weakly bound ones, near 200 K. The 55 free-energy barriers to desorption from metals were 22% off, mostly too high, which passes, but is no better than guessing one value for all (rev-vdW-DF2 was 30% off, mostly too low, and misses). Without Au and Ag r²SCAN+rVV10's error is 32%, which would miss. The 31 on bare oxides and graphite were 18% off, which passes (rev-vdW-DF2 was 29% off, and misses). The 20 prefactors of desorption were 1.5 decades off, mostly too high, which only just passes, but is no better than guessing one value for all. The 16 free-energy barriers to a first reaction on metals were 26% off, mostly too low, which misses (rev-vdW-DF2 was 26% off, mostly too low, and misses). The 14 free-energy barriers to a layer's decomposition on metals were 51% off, mostly too high, which misses, and is no better than guessing one value for all (rev-vdW-DF2 was 50% off, and misses). The worst was four times too high, in a perfect layer that left its fragments no free site, and 3 more layers gave no value. The 10 chances that a precursor reacts at a collision were 4.2 decades off, too high in 8, which misses, and is no better than guessing one value for all (rev-vdW-DF2 was 4.0 decades off, too high in 8, and misses). About half of those references are our estimates from the dose that saturates a face, whereas the calculation is for its best site. The 12 chances that H₂ or CH₄ reacts at a collision with a metal were 1.6 decades off, too high in 12, which passes (rev-vdW-DF2 was 1.0 decades off, too high in 10, and passes). The 43 full layers' densities were 27% off, which misses. On metals the outcome was right for 42 of 43 molecules that react on heating, and 18 of 27 that leave whole, which misses. Another 5 of its slowest cases hadn't ended. No rate was checked for a precursor of Mo, Ru or Hf, on a native oxide, or for any precursor on a layer. Such calculations failed our test of whether they predict a measured selectivity. A kinetic rule, which we fixed beforehand, turned their energies into a call of growth on one surface, on the other, or with no selectivity. It was right for 22 of 50 published cases (44%), where always saying “no selectivity” is right for 25. Of the 25 selective cases it got 6 and had 3 backwards, and it called 9 of the other 25 selective. Where all the functionals agreed it was right for 19 of 38. On 24 further cases it got 11, as does that same guess. This tests the slabs, the energies and that rule together, and says nothing of any one energy's accuracy. The simpler comparisons of rates that are given here weren't tested themselves, and neither they nor the methods' agreement should be read as a forecast of whether or where a film grows. Each surface is one small, ideal patch, which is taken to stay as it is. A rate is that of the most reactive site that was found, however scarce, so a face with few such sites can seem as reactive as one with many. Steps, grain boundaries, dirt, later reactions, the precursor's decomposition in the gas and the growth of nuclei are left out, so a ratio of first steps' rates isn't a film's selectivity."], "members": [{"member": "Cu₂O(100) with 5.6 bridging OH per nm² (a model of copper's native oxide)", "note": "By r²SCAN+rVV10, on oxidised Cu the precursor is taken up by reacting (O–H* + HfCp(OMe)₃ → O–Hf(C₅H₅)(OMe)₂* + MeOH), at about 10^4 s⁻¹. On SiO₂ the precursor is taken up by reacting (O–H* + HfCp(OMe)₃ → O–Hf(C₅H₅)(OMe)₂* + MeOH), at about 10^4 s⁻¹. Its calculated uptake is within tenfold on the two by all 4 methods. It's over 1 s⁻¹ on both by all 4 methods.", "r²SCAN+rVV10": 0.0, "rev-vdW-DF2": -0.6, "optB88-vdW": 0.0, "HSE06-D3(BJ)": 0.0}, {"member": "Si(100)-(2×1), with one H on each dimer atom", "note": "By r²SCAN+rVV10, on H-terminated Si the precursor is taken up by reacting (Si–H* + HfCp(OMe)₃ → Si–Hf(C₅H₅)(OMe)₂* + MeOH), at under 10^-10 s⁻¹, or at about 10^-6 s⁻¹ if the product of another path (Si–H* + HfCp(OMe)₃ → Si–OMe* + HfH(C₅H₅)(OMe)₂), which can fall back or desorb, is used up at once. On SiO₂ the precursor is taken up by reacting (O–H* + HfCp(OMe)₃ → O–Hf(C₅H₅)(OMe)₂* + MeOH), at about 10^4 s⁻¹. Its calculated uptake is at least tenfold faster on SiO₂ by all 5 methods. Our H-terminated Si(100) is taken to keep all its H, but a dimer's loss of H₂ costs only 2.2 eV on average in r²SCAN+rVV10. So a hot face has some bare dimers, whose reactions are left out, and can outweigh those that are given."}, {"member": "TiN(111), with a full layer of O in the places of the next N, and H on one O in three", "note": "By r²SCAN+rVV10, on oxidised TiN the precursor is taken up by reacting (O–H* + HfCp(OMe)₃ → O–Hf(C₅H₅)(OMe)₂* + MeOH, with further changes of bonds), at about 10^4 s⁻¹. On oxidised TiN DFT didn't search for a barrier on the way to that path's start, so the rate may be too high. On SiO₂ the precursor is taken up by reacting (O–H* + HfCp(OMe)₃ → O–Hf(C₅H₅)(OMe)₂* + MeOH), at about 10^4 s⁻¹. Its calculated uptake is within tenfold on the two by all 3 methods. It's over 1 s⁻¹ on both by all 3 methods. Its binding on oxidised TiN has these doubts. The bound molecule comes within 3.0 Å of its periodic image, so its energy includes that contact. Its reaction on oxidised TiN has these doubts. Bonds other than its own changed too, and the energies include that. Our oxidised TiN ends in a closed, ordered layer, in which each O is bonded to three Ti, with no terminal OH or open Ti. In r²SCAN+rVV10 at 250 °C, eight inhibitors reacted 3 to 26 decades more slowly on it than on our amorphous TiO₂, so a real, disordered oxide on TiN may be far more reactive.", "r²SCAN+rVV10": 0.0, "rev-vdW-DF2": 0.3, "optB88-vdW": 0.0}, {"member": "a disordered RuO₂ layer on Ru(0001), with 3.8 OH per nm² (a model of ruthenium's native oxide)", "note": "By r²SCAN+rVV10, on oxidised Ru the precursor binds by 2.6 eV and stays, and is assumed to be taken up at every collision, which is an upper limit, as any barrier on its way in is left out. On oxidised Ru the face has to rearrange to reach its bound state. On SiO₂ the precursor is taken up by reacting (O–H* + HfCp(OMe)₃ → O–Hf(C₅H₅)(OMe)₂* + MeOH), at about 10^4 s⁻¹. Its calculated uptake is within tenfold on the two by all 3 methods. It's over 1 s⁻¹ on both by all 3 methods. Its binding on oxidised Ru has these doubts. The face has rearranged under the bound molecule, in that 2 of its Ru–O bonds parted. The binding includes that, and no barrier to it was searched for. In r²SCAN+rVV10 the sizes of the face's moments grow by 4 μB in all under the bound molecule, and the binding includes that change.", "r²SCAN+rVV10": 0.0, "rev-vdW-DF2": 0.1, "optB88-vdW": 0.0}, {"member": "amorphous Si₃N₄ with 4.3 NH₂ and 4.3 NH per nm²", "note": "By r²SCAN+rVV10, on Si₃N₄ the precursor is taken up by reacting (N–H* + HfCp(OMe)₃ → N–Hf(C₅H₅)(OMe)₂* + MeOH), at about 10^0 s⁻¹. On SiO₂ the precursor is taken up by reacting (O–H* + HfCp(OMe)₃ → O–Hf(C₅H₅)(OMe)₂* + MeOH), at about 10^4 s⁻¹. Its calculated uptake is at least tenfold faster on SiO₂ by all 5 methods. It's over 1 s⁻¹ on both by r²SCAN+rVV10, optB88-vdW, HSE06-D3(BJ) and ωB97M-V.", "r²SCAN+rVV10": -3.9, "rev-vdW-DF2": -5.7, "optB88-vdW": -3.8, "HSE06-D3(BJ)": -3.4, "ωB97M-V": -3.6}, {"member": "amorphous WO₃ with 4.1 OH per nm² (a model of tungsten's native oxide)", "note": "By r²SCAN+rVV10, on oxidised W the precursor is taken up by reacting (O–H* + HfCp(OMe)₃ → O–Hf(C₅H₅)(OMe)₂* + MeOH), at about 10^4 s⁻¹. On oxidised W DFT didn't search for a barrier on the way to that path's start, so the rate may be too high. On SiO₂ the precursor is taken up by reacting (O–H* + HfCp(OMe)₃ → O–Hf(C₅H₅)(OMe)₂* + MeOH), at about 10^4 s⁻¹. Its calculated uptake is within tenfold on the two by all 5 methods. It's over 1 s⁻¹ on both by all 5 methods. Its binding on oxidised W has these doubts. The bound molecule has a bond far longer than in the gas (Hf–O, by 22%), so it's only loosely called whole. D3's coefficients for W switch near these structures, by a step of about 0.13 eV for each such atom, so HSE06-D3(BJ)'s values are less sure. The relaxation of the bound molecule ran out of steps, with a largest force of 0.05 eV/Å.", "r²SCAN+rVV10": 0.0, "rev-vdW-DF2": 0.3, "optB88-vdW": 0.0, "HSE06-D3(BJ)": 0.0, "ωB97M-V": 0.1}, {"member": "bare C54-TiSi₂(001)", "note": "By r²SCAN+rVV10, on TiSi₂(001) the precursor binds by 3.5 eV and stays, and is assumed to be taken up at every collision, which is an upper limit, as any barrier on its way in is left out. On SiO₂ the precursor is taken up by reacting (O–H* + HfCp(OMe)₃ → O–Hf(C₅H₅)(OMe)₂* + MeOH), at about 10^4 s⁻¹. Its calculated uptake is within tenfold on the two by all 3 methods. It's over 1 s⁻¹ on both by all 3 methods.", "r²SCAN+rVV10": 0.0, "rev-vdW-DF2": 0.3, "optB88-vdW": 0.0}, {"member": "bare Co(0001)", "note": "By r²SCAN+rVV10, on Co(0001) the precursor is taken up by reacting (HfCp(OMe)₃ → C₈H₁₃HfO₃* + H*, by C–H scission), at about 10^4 s⁻¹. On Co(0001) that holds only if the H that it loses doesn't return. On SiO₂ the precursor is taken up by reacting (O–H* + HfCp(OMe)₃ → O–Hf(C₅H₅)(OMe)₂* + MeOH), at about 10^4 s⁻¹. Its calculated uptake is within tenfold on the two by all 3 methods. It's over 1 s⁻¹ on both by all 3 methods. Its binding on Co(0001) has these doubts. The bound molecule comes within 2.7 Å of its periodic image, so its energy includes that contact. Its reaction on Co(0001) has these doubts. On its path the molecule comes near its periodic image, so the values include that contact. Its reaction energy is that of a lower form of the product, to which no way was calculated.", "r²SCAN+rVV10": 0.0, "rev-vdW-DF2": 0.3, "optB88-vdW": 0.0}, {"member": "bare Cu(111)", "note": "By r²SCAN+rVV10, on Cu(111) the precursor is taken up by reacting (HfCp(OMe)₃ → Hf(OMe)₃* + C₅H₅*), at about 10^2 s⁻¹, or at about 10^3 s⁻¹ if the product of another path (HfCp(OMe)₃ → Hf(C₅H₅)(OMe)₂* + OMe*), which can fall back, is used up at once. On SiO₂ the precursor is taken up by reacting (O–H* + HfCp(OMe)₃ → O–Hf(C₅H₅)(OMe)₂* + MeOH), at about 10^4 s⁻¹. Its calculated uptake is at least tenfold faster on SiO₂ by all 3 methods. It's over 1 s⁻¹ on both by r²SCAN+rVV10. Its reaction on Cu(111) has these doubts. On its path the molecule comes near its periodic image, so the values include that contact.", "rev-vdW-DF2": -7.4, "optB88-vdW": -6.0}, {"member": "bare Mo(110)", "note": "By r²SCAN+rVV10, on Mo(110) the precursor binds by 3.3 eV and stays, and is assumed to be taken up at every collision, which is an upper limit, as any barrier on its way in is left out. On SiO₂ the precursor is taken up by reacting (O–H* + HfCp(OMe)₃ → O–Hf(C₅H₅)(OMe)₂* + MeOH), at about 10^4 s⁻¹. Its calculated uptake is within tenfold on the two by all 3 methods. It's over 1 s⁻¹ on both by all 3 methods.", "r²SCAN+rVV10": 0.0, "rev-vdW-DF2": 0.3, "optB88-vdW": 0.0}, {"member": "bare TiN(100)", "note": "By r²SCAN+rVV10, on TiN(100) the precursor binds by 3.4 eV and stays, and is assumed to be taken up at every collision, which is an upper limit, as any barrier on its way in is left out. On SiO₂ the precursor is taken up by reacting (O–H* + HfCp(OMe)₃ → O–Hf(C₅H₅)(OMe)₂* + MeOH), at about 10^4 s⁻¹. Its calculated uptake is within tenfold on the two by all 3 methods. It's over 1 s⁻¹ on both by all 3 methods. Its binding on TiN(100) has these doubts. The bound molecule comes within 2.8 Å of its periodic image, so its energy includes that contact.", "r²SCAN+rVV10": 0.0, "rev-vdW-DF2": 0.3, "optB88-vdW": 0.0}, {"member": "bare W(110)", "note": "By r²SCAN+rVV10, on W(110) the precursor binds by 3.9 eV and stays, and is assumed to be taken up at every collision, which is an upper limit, as any barrier on its way in is left out. On SiO₂ the precursor is taken up by reacting (O–H* + HfCp(OMe)₃ → O–Hf(C₅H₅)(OMe)₂* + MeOH), at about 10^4 s⁻¹. Its calculated uptake is within tenfold on the two by all 3 methods. It's over 1 s⁻¹ on both by all 3 methods.", "r²SCAN+rVV10": 0.0, "rev-vdW-DF2": 0.3, "optB88-vdW": 0.0}, {"member": "bare cubic TaN(100), distorted", "note": "By r²SCAN+rVV10, on TaN(100) the precursor binds by 4.6 eV and stays, and is assumed to be taken up at every collision, which is an upper limit, as any barrier on its way in is left out. On SiO₂ the precursor is taken up by reacting (O–H* + HfCp(OMe)₃ → O–Hf(C₅H₅)(OMe)₂* + MeOH), at about 10^4 s⁻¹. Its calculated uptake is within tenfold on the two by all 3 methods. It's over 1 s⁻¹ on both by all 3 methods. Our TaN(100) has only three planes, which may be too few. ", "r²SCAN+rVV10": 0.0, "rev-vdW-DF2": 0.3, "optB88-vdW": 0.0}, {"member": "wurtzite CoO(0001) with 5.7 bridging OH per nm² (a model of cobalt's native oxide)", "note": "By r²SCAN+rVV10, on oxidised Co the precursor is taken up by reacting (O–H* + HfCp(OMe)₃ → O–Hf(C₅H₅)(OMe)₂* + MeOH), at about 10^4 s⁻¹. On SiO₂ the precursor is taken up by reacting (O–H* + HfCp(OMe)₃ → O–Hf(C₅H₅)(OMe)₂* + MeOH), at about 10^4 s⁻¹. Its calculated uptake is within tenfold on the two by all 4 methods. It's over 1 s⁻¹ on both by all 4 methods. Its binding on oxidised Co has these doubts. The face has rearranged under the bound molecule, in that 4 of its Co–O and 1 of its O–H bonds parted. The binding includes that, and no barrier to it was searched for. On the cobalt oxide, rev-vdW-DF2 and optB88-vdW nearly close the slab's gap (to 0.1 and 0.2 eV, against 0.9 in r²SCAN+rVV10 and 2.6 in HSE06-D3(BJ)), so their values there deserve less trust. For two layers' loss by heat they put the products 0.4 to 1.1 eV (18 to 36%) below r²SCAN+rVV10's, where HSE06-D3(BJ) put them 0.3 eV above.", "r²SCAN+rVV10": 0.0, "rev-vdW-DF2": 0.3, "optB88-vdW": 0.0, "HSE06-D3(BJ)": 0.0}]}, {"quantity": "the precursor's binding energy on the first clean surface less that on the second, in eV, which is negative where the first binds it more strongly", "methods_and_checks": ["Plane-wave PAW DFT, on periodic slabs. Learned potentials quenched any glass and proposed the poses and paths, and r²SCAN+rVV10 refined the lowest, so it gives the structures, bond lengths and charges. The other functionals' energies are single points on those structures, with hybrids only where the slab has a gap. A lower pose or path may exist, and only a few sorts of first reaction were searched. This method's transition states missed our check against measurements: r²SCAN+rVV10 put 18 of 19, mostly of small molecules on silicon and metals, lower against the gas than experiments do, and was off by 0.38 eV on average (76% of their mean size, or 3.7 decades in a rate at 250 °C), and rev-vdW-DF2 by 0.30 eV (59%). A second check judged r²SCAN+rVV10's mean errors by pass marks that we fixed beforehand. Its measurements are mostly of small molecules, and its desorptions mostly of weakly bound ones, near 200 K. The 55 free-energy barriers to desorption from metals were 22% off, mostly too high, which passes, but is no better than guessing one value for all (rev-vdW-DF2 was 30% off, mostly too low, and misses). Without Au and Ag r²SCAN+rVV10's error is 32%, which would miss. The 31 on bare oxides and graphite were 18% off, which passes (rev-vdW-DF2 was 29% off, and misses). The 20 prefactors of desorption were 1.5 decades off, mostly too high, which only just passes, but is no better than guessing one value for all. The 16 free-energy barriers to a first reaction on metals were 26% off, mostly too low, which misses (rev-vdW-DF2 was 26% off, mostly too low, and misses). The 14 free-energy barriers to a layer's decomposition on metals were 51% off, mostly too high, which misses, and is no better than guessing one value for all (rev-vdW-DF2 was 50% off, and misses). The worst was four times too high, in a perfect layer that left its fragments no free site, and 3 more layers gave no value. The 10 chances that a precursor reacts at a collision were 4.2 decades off, too high in 8, which misses, and is no better than guessing one value for all (rev-vdW-DF2 was 4.0 decades off, too high in 8, and misses). About half of those references are our estimates from the dose that saturates a face, whereas the calculation is for its best site. The 12 chances that H₂ or CH₄ reacts at a collision with a metal were 1.6 decades off, too high in 12, which passes (rev-vdW-DF2 was 1.0 decades off, too high in 10, and passes). The 43 full layers' densities were 27% off, which misses. On metals the outcome was right for 42 of 43 molecules that react on heating, and 18 of 27 that leave whole, which misses. Another 5 of its slowest cases hadn't ended. No rate was checked for a precursor of Mo, Ru or Hf, on a native oxide, or for any precursor on a layer. These are calculated steps on ideal slabs, and no forecast of whether or where a film grows, even where the methods agree. A rule that we built on such steps called 22 of 50 published cases of selective deposition rightly (44%), where always saying “no selectivity” gets 25."], "members": [{"member": "Cu₂O(100) with 5.6 bridging OH per nm² (a model of copper's native oxide)", "r²SCAN+rVV10": 0.08, "rev-vdW-DF2": 0.44, "optB88-vdW": 0.44, "HSE06-D3(BJ)": 0.26}, {"member": "Si(100)-(2×1), with one H on each dimer atom", "note": "Our H-terminated Si(100) is taken to keep all its H, but a dimer's loss of H₂ costs only 2.2 eV on average in r²SCAN+rVV10. So a hot face has some bare dimers, whose reactions are left out, and can outweigh those that are given.", "r²SCAN+rVV10": 0.91, "rev-vdW-DF2": 0.84, "optB88-vdW": 0.96, "HSE06-D3(BJ)": 0.89, "ωB97M-V": 0.78}, {"member": "TiN(111), with a full layer of O in the places of the next N, and H on one O in three", "note": "Its binding on oxidised TiN has these doubts. The bound molecule comes within 3.0 Å of its periodic image, so its energy includes that contact. Our oxidised TiN ends in a closed, ordered layer, in which each O is bonded to three Ti, with no terminal OH or open Ti. In r²SCAN+rVV10 at 250 °C, eight inhibitors reacted 3 to 26 decades more slowly on it than on our amorphous TiO₂, so a real, disordered oxide on TiN may be far more reactive.", "r²SCAN+rVV10": -0.18, "rev-vdW-DF2": 0.01, "optB88-vdW": 0.0}, {"member": "a disordered RuO₂ layer on Ru(0001), with 3.8 OH per nm² (a model of ruthenium's native oxide)", "note": "Its binding on oxidised Ru has these doubts. The face has rearranged under the bound molecule, in that 2 of its Ru–O bonds parted. The binding includes that, and no barrier to it was searched for. In r²SCAN+rVV10 the sizes of the face's moments grow by 4 μB in all under the bound molecule, and the binding includes that change.", "r²SCAN+rVV10": -1.19, "rev-vdW-DF2": -0.63, "optB88-vdW": -0.66}, {"member": "amorphous Si₃N₄ with 4.3 NH₂ and 4.3 NH per nm²", "r²SCAN+rVV10": 0.14, "rev-vdW-DF2": 0.33, "optB88-vdW": 0.36, "HSE06-D3(BJ)": 0.22, "ωB97M-V": -0.02}, {"member": "amorphous WO₃ with 4.1 OH per nm² (a model of tungsten's native oxide)", "note": "Its binding on oxidised W has these doubts. The bound molecule has a bond far longer than in the gas (Hf–O, by 22%), so it's only loosely called whole. D3's coefficients for W switch near these structures, by a step of about 0.13 eV for each such atom, so HSE06-D3(BJ)'s values are less sure. The relaxation of the bound molecule ran out of steps, with a largest force of 0.05 eV/Å.", "r²SCAN+rVV10": -0.57, "rev-vdW-DF2": -0.28, "optB88-vdW": -0.33, "HSE06-D3(BJ)": -0.08, "ωB97M-V": -0.54}, {"member": "bare C54-TiSi₂(001)", "r²SCAN+rVV10": -2.09, "rev-vdW-DF2": -1.91, "optB88-vdW": -1.73}, {"member": "bare Co(0001)", "note": "Its binding on Co(0001) has these doubts. The bound molecule comes within 2.7 Å of its periodic image, so its energy includes that contact.", "r²SCAN+rVV10": -0.62, "rev-vdW-DF2": -0.17, "optB88-vdW": -0.06}, {"member": "bare Cu(111)", "r²SCAN+rVV10": 0.12, "rev-vdW-DF2": 0.54, "optB88-vdW": 0.62}, {"member": "bare Mo(110)", "r²SCAN+rVV10": -1.88, "rev-vdW-DF2": -1.54, "optB88-vdW": -1.33}, {"member": "bare TiN(100)", "note": "Its binding on TiN(100) has these doubts. The bound molecule comes within 2.8 Å of its periodic image, so its energy includes that contact.", "r²SCAN+rVV10": -1.95, "rev-vdW-DF2": -1.52, "optB88-vdW": -1.49}, {"member": "bare W(110)", "r²SCAN+rVV10": -2.4, "rev-vdW-DF2": -1.95, "optB88-vdW": -1.7}, {"member": "bare cubic TaN(100), distorted", "note": "Our TaN(100) has only three planes, which may be too few. ", "r²SCAN+rVV10": -3.13, "rev-vdW-DF2": -2.56, "optB88-vdW": -2.51}, {"member": "wurtzite CoO(0001) with 5.7 bridging OH per nm² (a model of cobalt's native oxide)", "note": "Its binding on oxidised Co has these doubts. The face has rearranged under the bound molecule, in that 4 of its Co–O and 1 of its O–H bonds parted. The binding includes that, and no barrier to it was searched for. On the cobalt oxide, rev-vdW-DF2 and optB88-vdW nearly close the slab's gap (to 0.1 and 0.2 eV, against 0.9 in r²SCAN+rVV10 and 2.6 in HSE06-D3(BJ)), so their values there deserve less trust. For two layers' loss by heat they put the products 0.4 to 1.1 eV (18 to 36%) below r²SCAN+rVV10's, where HSE06-D3(BJ) put them 0.3 eV above.", "r²SCAN+rVV10": -0.8, "rev-vdW-DF2": -0.53, "optB88-vdW": -0.53, "HSE06-D3(BJ)": -0.46}]}]}